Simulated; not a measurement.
{"material": "amorphous Hf₀.₅Sr₀.₅O₁.₂₉N₀.₁₄ on GaN", "family": "amorphous insulators on GaN and silicon carbide", "design": {"channel": "GaN", "host": "Hf", "guest": "Sr", "share": 0.5, "nitrogen": 0.1}, "what": "one periodic stack of amorphous Hf₀.₅Sr₀.₅O₁.₂₉N₀.₁₄ and GaN(0001), with two interfaces", "formula": "Ga120Hf22Sr22H18N128O63", "method": "Quenched from the melt with the learned potential PET-MAD, and partly relaxed in r²SCAN with the channel's inner planes held. The barriers use this stack's line-up, HSE06 edges for the channel, and dielectric-dependent PBE0 edges for the vibrating glass. The channel is two mirrored halves, whose backs are capped with hydrogen and face each other across a gap.", "check_against_measurements": {"summary": "Barriers for holes were compared with 18 photoemission values from three groups, mostly of simple oxides on GaN. A change of insulator within one group's values was 0.63 eV off, against 1.03 eV for predicting no change, but among the metal oxides alone it was hardly better than predicting no change. Barriers for electrons failed the same check (1.6 eV off, no better than no change), and oxynitrides, the interface's own dipole and the other properties are unchecked.", "properties": {"barrier for holes": {"bar": "missed, with an error in a change of 0.63 eV, where 0.5 was allowed and predicting no change gives 1.03", "least_change_taken_as_resolved": "0.65 eV"}}, "failed": {"barrier for electrons": "an error in a change of 1.63 eV, against a bar of 0.50 and 1.60 for predicting no change"}}, "known_limit": "Against 12 measured cases on GaN and SiC, ten of this method's conduction edges were within about 0.8 eV, as often high as low. MgO's was about 3 eV too low, and that of an oxide of Al and Ti 1.5 eV too high. So a change in the barrier for electrons between insulators was no better than predicting none.", "caveats": ["By our own rule, a cell is partly crystallised if its cations' strongest Bragg peak is over half a perfect crystal's. Glassy ones have 0.15 to 0.4 of it, and some lie between.", "The hybrid's gaps of these glasses can miss those of real films by about 2 eV either way. Silica's is 9.9 eV against a measured 8.9 (Afanas'ev and Stesmans, 2000), and MgO's barriers on GaN are 2.3 eV for holes and 0.1 for electrons, against a measured 1.2 and 2.8 (Supardan and colleagues, 2019)."], "against_photoemission": "This very pair wasn't compared. In the check's HfO₂ on GaN, the barrier for holes is 0.31 eV above the median of 2 series of measurements (whose values span 1.3 eV). Nitrogen moves the valence edge, and this design may miss by another amount.", "quench_ps": 13.8, "partly_crystallised": false, "strongest_bragg_peak_of_the_cations": 0.233, "barriers_ev": {"electrons": 2.069, "holes": -0.498}, "r2scan_gap_at_one_k_point_ev": 0.644, "largest_force_left_ev_angstrom": 0.044, "structure_from_learned_potential": {"lattice_angstrom": [[9.567, 5.524, 0.0], [-9.567, 5.524, 0.0], [0.0, 0.0, 50.575]], "sites_fractional": [["Ga", 0.0028, 0.4967, 0.5547], ["Ga", 0.1619, 0.8309, 0.5557], ["Ga", 0.9907, 0.9949, 0.5555], ["Ga", 0.1573, 0.3248, 0.5522], ["Ga", 0.3316, 0.6655, 0.5475], ["Ga", 0.3343, 0.1692, 0.559], ["Ga", 0.4943, 0.4964, 0.5571], ["Ga", 0.6661, 0.8322, 0.5565], ["Ga", 0.4935, 0.9967, 0.5586], ["Ga", 0.6642, 0.3354, 0.5554], ["Ga", 0.8315, 0.6685, 0.5442], ["Ga", 0.8286, 0.1658, 0.5568], ["N", 0.1648, 0.6655, 0.5414], ["N", 0.3304, 1.0, 0.544], ["N", 0.1637, 0.1594, 0.5428], ["N", 0.3296, 0.4963, 0.5419], ["N", 0.4996, 0.8338, 0.5429], ["N", 0.4969, 0.3346, 0.5427], ["N", 0.6592, 0.6622, 0.5425], ["N", 0.8269, 0.9986, 0.542], ["N", 0.6599, 0.1647, 0.544], ["N", 0.836, 0.5008, 0.5419], ["N", 0.9989, 0.8353, 0.5402], ["N", 0.9936, 0.3295, 0.5409], ["Ga", 0.1647, 0.6668, 0.5026], ["Ga", 0.334, 0.0013, 0.5049], ["Ga", 0.1671, 0.1644, 0.5041], ["Ga", 0.3331, 0.4978, 0.5026], ["Ga", 0.5023, 0.8366, 0.5033], ["Ga", 0.4988, 0.3327, 0.5042], ["Ga", 0.6621, 0.6662, 0.5027], ["Ga", 0.8333, 0.0007, 0.5039], ["Ga", 0.6658, 0.1657, 0.5047], ["Ga", 0.8334, 0.4967, 0.5025], ["Ga", 0.0032, 0.8371, 0.502], ["Ga", 0.9984, 0.3318, 0.503], ["N", 0.0, 0.5, 0.4908], ["N", 0.1667, 0.8333, 0.4908], ["N", 0.0, 0.0, 0.4908], ["N", 0.1667, 0.3333, 0.4908], ["N", 0.3333, 0.6667, 0.4908], ["N", 0.3333, 0.1667, 0.4908], ["N", 0.5, 0.5, 0.4908], ["N", 0.6667, 0.8333, 0.4908], ["N", 0.5, 0.0, 0.4908], ["N", 0.6667, 0.3333, 0.4908], ["N", 0.8333, 0.6667, 0.4908], ["N", 0.8333, 0.1667, 0.4908], ["Ga", 0.0, 0.5, 0.4521], ["Ga", 0.1667, 0.8333, 0.4521], ["Ga", 0.0, 0.0, 0.4521], ["Ga", 0.1667, 0.3333, 0.4521], ["Ga", 0.3333, 0.6667, 0.4521], ["Ga", 0.3333, 0.1667, 0.4521], ["Ga", 0.5, 0.5, 0.4521], ["Ga", 0.6667, 0.8333, 0.4521], ["Ga", 0.5, 0.0, 0.4521], ["Ga", 0.6667, 0.3333, 0.4521], ["Ga", 0.8333, 0.6667, 0.4521], ["Ga", 0.8333, 0.1667, 0.4521], ["N", 0.1667, 0.6667, 0.4394], ["N", 0.3333, 1.0, 0.4394], ["N", 0.1667, 0.1667, 0.4394], ["N", 0.3333, 0.5, 0.4394], ["N", 0.5, 0.8333, 0.4394], ["N", 0.5, 0.3333, 0.4394], ["N", 0.6667, 0.6667, 0.4394], ["N", 0.8333, 1.0, 0.4394], ["N", 0.6667, 0.1667, 0.4394], ["N", 0.8333, 0.5, 0.4394], ["N", 0.0, 0.8333, 0.4394], ["N", 1.0, 0.3333, 0.4394], ["Ga", 0.1667, 0.6667, 0.4007], ["Ga", 0.3333, 1.0, 0.4007], ["Ga", 0.1667, 0.1667, 0.4007], ["Ga", 0.3333, 0.5, 0.4007], ["Ga", 0.5, 0.8333, 0.4007], ["Ga", 0.5, 0.3333, 0.4007], ["Ga", 0.6667, 0.6667, 0.4007], ["Ga", 0.8333, 1.0, 0.4007], ["Ga", 0.6667, 0.1667, 0.4007], ["Ga", 0.8333, 0.5, 0.4007], ["Ga", 0.0, 0.8333, 0.4007], ["Ga", 1.0, 0.3333, 0.4007], ["N", 0.0, 0.5, 0.3881], ["N", 0.1667, 0.8333, 0.3881], ["N", 0.0, 0.0, 0.3881], ["N", 0.1667, 0.3333, 0.3881], ["N", 0.3333, 0.6667, 0.3881], ["N", 0.3333, 0.1667, 0.3881], ["N", 0.5, 0.5, 0.3881], ["N", 0.6667, 0.8333, 0.3881], ["N", 0.5, 0.0, 0.3881], ["N", 0.6667, 0.3333, 0.3881], ["N", 0.8333, 0.6667, 0.3881], ["N", 0.8333, 0.1667, 0.3881], ["Ga", 0.0, 0.5, 0.3494], ["Ga", 0.1667, 0.8333, 0.3494], ["Ga", 0.0, 0.0, 0.3494], ["Ga", 0.1667, 0.3333, 0.3494], ["Ga", 0.3333, 0.6667, 0.3494], ["Ga", 0.3333, 0.1667, 0.3494], ["Ga", 0.5, 0.5, 0.3494], ["Ga", 0.6667, 0.8333, 0.3494], ["Ga", 0.5, 0.0, 0.3494], ["Ga", 0.6667, 0.3333, 0.3494], ["Ga", 0.8333, 0.6667, 0.3494], ["Ga", 0.8333, 0.1667, 0.3494], ["N", 0.1667, 0.6667, 0.3367], ["N", 0.3333, 1.0, 0.3367], ["N", 0.1667, 0.1667, 0.3367], ["N", 0.3333, 0.5, 0.3367], ["N", 0.5, 0.8333, 0.3367], ["N", 0.5, 0.3333, 0.3367], ["N", 0.6667, 0.6667, 0.3367], ["N", 0.8333, 1.0, 0.3367], ["N", 0.6667, 0.1667, 0.3367], ["N", 0.8333, 0.5, 0.3367], ["N", 0.0, 0.8333, 0.3367], ["N", 1.0, 0.3333, 0.3367], ["H", 0.3333, 1.0, 0.3165], ["H", 0.1667, 0.1667, 0.3165], ["H", 0.3333, 0.5, 0.3165], ["H", 0.5, 0.8333, 0.3165], ["H", 0.6667, 0.6667, 0.3165], ["H", 0.6667, 0.1667, 0.3165], ["H", 0.8333, 0.5, 0.3165], ["H", 0.0, 0.8333, 0.3165], ["H", 1.0, 0.3333, 0.3165], ["Ga", 0.9998, 0.5013, 0.9989], ["Ga", 0.1692, 0.8429, 0.9981], ["Ga", 0.9991, 0.0042, 0.0017], ["Ga", 0.1634, 0.3336, 0.0], ["Ga", 0.3312, 0.6649, 0.9974], ["Ga", 0.3433, 0.1882, 0.9997], ["Ga", 0.4843, 0.475, 0.9994], ["Ga", 0.6636, 0.8297, 0.0066], ["Ga", 0.5035, 0.0017, 0.9993], ["Ga", 0.6729, 0.3319, 0.9998], ["Ga", 0.8368, 0.6736, 0.9993], ["Ga", 0.838, 0.1693, 0.0029], ["N", 0.1687, 0.6737, 0.0108], ["N", 0.3378, 0.0102, 0.0101], ["N", 0.1677, 0.1694, 0.0129], ["N", 0.3325, 0.501, 0.0119], ["N", 0.4956, 0.8305, 0.0121], ["N", 0.5142, 0.3344, 0.0154], ["N", 0.6582, 0.6571, 0.0104], ["N", 0.83, 0.9966, 0.0145], ["N", 0.6678, 0.1642, 0.0135], ["N", 0.8357, 0.5054, 0.0116], ["N", 0.0028, 0.8382, 0.0129], ["N", 0.0009, 0.3385, 0.0141], ["Ga", 0.1667, 0.6676, 0.0503], ["Ga", 0.3337, 0.0018, 0.0503], ["Ga", 0.1676, 0.1677, 0.0515], ["Ga", 0.3332, 0.5006, 0.0508], ["Ga", 0.4971, 0.8327, 0.0517], ["Ga", 0.502, 0.3332, 0.0526], ["Ga", 0.6655, 0.6628, 0.0513], ["Ga", 0.8343, 0.0009, 0.0529], ["Ga", 0.6662, 0.1668, 0.0516], ["Ga", 0.8337, 0.5001, 0.0507], ["Ga", 0.0011, 0.8337, 0.0513], ["Ga", 0.001, 0.3351, 0.0519], ["N", 0.0, 0.5, 0.064], ["N", 0.1667, 0.8333, 0.064], ["N", 0.0, 0.0, 0.064], ["N", 0.1667, 0.3333, 0.064], ["N", 0.3333, 0.6667, 0.064], ["N", 0.3333, 0.1667, 0.064], ["N", 0.5, 0.5, 0.064], ["N", 0.6667, 0.8333, 0.064], ["N", 0.5, 0.0, 0.064], ["N", 0.6667, 0.3333, 0.064], ["N", 0.8333, 0.6667, 0.064], ["N", 0.8333, 0.1667, 0.064], ["Ga", 0.0, 0.5, 0.1027], ["Ga", 0.1667, 0.8333, 0.1027], ["Ga", 0.0, 0.0, 0.1027], ["Ga", 0.1667, 0.3333, 0.1027], ["Ga", 0.3333, 0.6667, 0.1027], ["Ga", 0.3333, 0.1667, 0.1027], ["Ga", 0.5, 0.5, 0.1027], ["Ga", 0.6667, 0.8333, 0.1027], ["Ga", 0.5, 0.0, 0.1027], ["Ga", 0.6667, 0.3333, 0.1027], ["Ga", 0.8333, 0.6667, 0.1027], ["Ga", 0.8333, 0.1667, 0.1027], ["N", 0.1667, 0.6667, 0.1154], ["N", 0.3333, 1.0, 0.1154], ["N", 0.1667, 0.1667, 0.1154], ["N", 0.3333, 0.5, 0.1154], ["N", 0.5, 0.8333, 0.1154], ["N", 0.5, 0.3333, 0.1154], ["N", 0.6667, 0.6667, 0.1154], ["N", 0.8333, 1.0, 0.1154], ["N", 0.6667, 0.1667, 0.1154], ["N", 0.8333, 0.5, 0.1154], ["N", 0.0, 0.8333, 0.1154], ["N", 1.0, 0.3333, 0.1154], ["Ga", 0.1667, 0.6667, 0.1541], ["Ga", 0.3333, 1.0, 0.1541], ["Ga", 0.1667, 0.1667, 0.1541], ["Ga", 0.3333, 0.5, 0.1541], ["Ga", 0.5, 0.8333, 0.1541], ["Ga", 0.5, 0.3333, 0.1541], ["Ga", 0.6667, 0.6667, 0.1541], ["Ga", 0.8333, 1.0, 0.1541], ["Ga", 0.6667, 0.1667, 0.1541], ["Ga", 0.8333, 0.5, 0.1541], ["Ga", 0.0, 0.8333, 0.1541], ["Ga", 1.0, 0.3333, 0.1541], ["N", 0.0, 0.5, 0.1667], ["N", 0.1667, 0.8333, 0.1667], ["N", 0.0, 0.0, 0.1667], ["N", 0.1667, 0.3333, 0.1667], ["N", 0.3333, 0.6667, 0.1667], ["N", 0.3333, 0.1667, 0.1667], ["N", 0.5, 0.5, 0.1667], ["N", 0.6667, 0.8333, 0.1667], ["N", 0.5, 0.0, 0.1667], ["N", 0.6667, 0.3333, 0.1667], ["N", 0.8333, 0.6667, 0.1667], ["N", 0.8333, 0.1667, 0.1667], ["Ga", 0.0, 0.5, 0.2054], ["Ga", 0.1667, 0.8333, 0.2054], ["Ga", 0.0, 0.0, 0.2054], ["Ga", 0.1667, 0.3333, 0.2054], ["Ga", 0.3333, 0.6667, 0.2054], ["Ga", 0.3333, 0.1667, 0.2054], ["Ga", 0.5, 0.5, 0.2054], ["Ga", 0.6667, 0.8333, 0.2054], ["Ga", 0.5, 0.0, 0.2054], ["Ga", 0.6667, 0.3333, 0.2054], ["Ga", 0.8333, 0.6667, 0.2054], ["Ga", 0.8333, 0.1667, 0.2054], ["N", 0.1667, 0.6667, 0.2181], ["N", 0.3333, 1.0, 0.2181], ["N", 0.1667, 0.1667, 0.2181], ["N", 0.3333, 0.5, 0.2181], ["N", 0.5, 0.8333, 0.2181], ["N", 0.5, 0.3333, 0.2181], ["N", 0.6667, 0.6667, 0.2181], ["N", 0.8333, 1.0, 0.2181], ["N", 0.6667, 0.1667, 0.2181], ["N", 0.8333, 0.5, 0.2181], ["N", 0.0, 0.8333, 0.2181], ["N", 1.0, 0.3333, 0.2181], ["H", 0.3333, 1.0, 0.2382], ["H", 0.1667, 0.1667, 0.2382], ["H", 0.3333, 0.5, 0.2382], ["H", 0.5, 0.8333, 0.2382], ["H", 0.6667, 0.6667, 0.2382], ["H", 0.6667, 0.1667, 0.2382], ["H", 0.8333, 0.5, 0.2382], ["H", 0.0, 0.8333, 0.2382], ["H", 1.0, 0.3333, 0.2382], ["N", 0.8206, 0.1342, 0.9166], ["Sr", 0.6778, 0.2709, 0.7247], ["Sr", 0.9897, 0.9079, 0.7483], ["O", 0.9104, 0.0692, 0.762], ["O", 0.1091, 0.0191, 0.7944], ["Hf", 0.0171, 0.2167, 0.7296], ["O", 0.105, 0.099, 0.7221], ["O", 0.0791, 0.5961, 0.8538], ["O", 0.8241, 0.3697, 0.7611], ["O", 0.5261, 0.989, 0.9631], ["Sr", 0.8893, 0.6156, 0.6039], ["O", 0.4196, 0.2188, 0.8743], ["Sr", 0.1243, 0.2543, 0.795], ["O", 0.2987, 0.9678, 0.6475], ["O", 0.9415, 0.7588, 0.9113], ["O", 0.5825, 0.1731, 0.641], ["N", 0.8205, 0.4803, 0.8817], ["O", 0.6209, 0.9718, 0.7826], ["Sr", 0.553, 0.4395, 0.6832], ["O", 0.2832, 0.6525, 0.7064], ["O", 0.8975, 0.3649, 0.6433], ["O", 0.1714, 0.4859, 0.8077], ["O", 0.7044, 0.4823, 0.642], ["O", 0.1451, 0.3574, 0.9171], ["N", 0.5108, 0.9736, 0.7286], ["Sr", 0.2201, 0.1325, 0.6808], ["O", 0.5873, 0.4397, 0.9101], ["Sr", 0.5073, 0.6851, 0.6283], ["O", 0.1713, 0.8803, 0.961], ["Sr", 0.1466, 0.9776, 0.6153], ["Hf", 0.4021, 0.3152, 0.8431], ["Sr", 0.8352, 0.1547, 0.6687], ["Hf", 0.1979, 0.7885, 0.668], ["O", 0.4337, 0.203, 0.8159], ["N", 0.354, 0.2038, 0.5962], ["O", 0.0847, 0.3747, 0.7555], ["O", 0.0041, 0.4845, 0.5909], ["O", 0.131, 0.3339, 0.9647], ["Hf", 0.8134, 0.135, 0.8763], ["O", 0.4619, 0.5042, 0.5936], ["O", 0.8578, 0.7168, 0.9638], ["O", 0.4705, 0.9643, 0.5944], ["Sr", 0.0496, 0.7324, 0.8147], ["O", 0.8018, 0.4808, 0.6973], ["Hf", 0.4867, 0.9702, 0.6328], ["Sr", 0.8152, 0.5248, 0.9357], ["O", 0.951, 0.9522, 0.5907], ["O", 0.4951, 0.5131, 0.8507], ["O", 0.6864, 0.3117, 0.9636], ["O", 0.3093, 0.9045, 0.8097], ["Sr", 0.0654, 0.0204, 0.8706], ["O", 0.4352, 0.2052, 0.7046], ["O", 0.1469, 0.3191, 0.5884], ["Hf", 0.365, 0.0274, 0.7269], ["Sr", 0.416, 0.0103, 0.8516], ["Hf", 0.0119, 0.8813, 0.9432], ["O", 0.1387, 0.6363, 0.9141], ["O", 0.8666, 0.4788, 0.8146], ["Sr", 0.6592, 0.226, 0.7943], ["Sr", 0.7222, 0.6483, 0.8748], ["O", 0.6899, 0.8258, 0.7312], ["O", 0.9668, 0.7807, 0.8565], ["Hf", 0.8162, 0.9989, 0.612], ["O", 0.4045, 0.3233, 0.6446], ["N", 0.6569, 0.9446, 0.642], ["N", 0.8232, 0.1546, 0.717], ["O", 0.4438, 0.5737, 0.6742], ["O", 0.6638, 0.8197, 0.5923], ["O", 0.1103, 0.7932, 0.5893], ["O", 0.0057, 0.7209, 0.6489], ["O", 0.3895, 0.3293, 0.9727], ["Hf", 0.991, 0.4388, 0.786], ["O", 0.2239, 0.9176, 0.7562], ["Hf", 0.8826, 0.4082, 0.85], ["Sr", 0.8098, 0.0077, 0.8089], ["O", 0.4534, 0.1604, 0.7612], ["Hf", 0.0521, 0.7036, 0.883], ["Hf", 0.7027, 0.9937, 0.7448], ["O", 0.3584, 0.768, 0.6526], ["Hf", 0.884, 0.5166, 0.6622], ["N", 0.6856, 0.2025, 0.8593], ["Hf", 0.2986, 0.0478, 0.7879], ["Hf", 0.619, 0.3012, 0.8892], ["Sr", 0.0457, 0.5523, 0.7259], ["Hf", 0.0029, 0.3349, 0.6134], ["O", 0.3195, 0.6551, 0.9604], ["O", 0.6802, 0.3865, 0.5901], ["O", 0.0795, 0.5695, 0.6756], ["Sr", 0.5244, 0.8035, 0.6952], ["O", 0.2061, 0.4364, 0.636], ["Sr", 0.3472, 0.7784, 0.7716], ["O", 0.5573, 0.1473, 0.9155], ["O", 0.0854, 0.0677, 0.92], ["O", 0.9849, 0.1275, 0.6359], ["Sr", 0.3368, 0.8734, 0.9292], ["Hf", 0.5527, 0.3045, 0.621], ["Hf", 0.6845, 0.1495, 0.9451], ["O", 0.9801, 0.016, 0.9656], ["O", 0.8964, 0.2482, 0.8079], ["Hf", 0.2395, 0.5136, 0.6767], ["O", 0.2341, 0.885, 0.8843], ["N", 0.8415, 0.169, 0.5935], ["Sr", 0.3486, 0.31, 0.9258], ["O", 0.0848, 0.6374, 0.7723], ["O", 0.9964, 0.4985, 0.9623], ["O", 0.2054, 0.251, 0.8426], ["O", 0.8276, 0.9824, 0.8592], ["O", 0.9787, 0.3073, 0.8652], ["Hf", 0.9971, 0.1757, 0.9384], ["Sr", 0.2198, 0.4833, 0.8528], ["Hf", 0.3044, 0.3474, 0.6124], ["O", 0.1274, 0.334, 0.6953], ["O", 0.8459, 0.1627, 0.9672], ["O", 0.2032, 0.8942, 0.6999], ["Hf", 0.1523, 0.511, 0.941]]}, "structure_after_r2scan": {"lattice_angstrom": [[9.567, 5.524, 0.0], [-9.567, 5.524, 0.0], [0.0, 0.0, 50.575]], "sites_fractional": [["Ga", 0.0062, 0.4949, 0.5548], ["Ga", 0.1617, 0.8297, 0.5554], ["Ga", 0.992, 0.9966, 0.5557], ["Ga", 0.1586, 0.3239, 0.553], ["Ga", 0.3327, 0.6654, 0.5483], ["Ga", 0.3368, 0.1703, 0.5594], ["Ga", 0.4963, 0.4972, 0.5568], ["Ga", 0.6671, 0.8323, 0.5561], ["Ga", 0.4944, 0.9958, 0.5585], ["Ga", 0.6647, 0.3346, 0.5558], ["Ga", 0.8337, 0.6686, 0.546], ["Ga", 0.829, 0.1662, 0.5567], ["N", 0.1663, 0.6652, 0.5413], ["N", 0.331, 0.9993, 0.544], ["N", 0.1656, 0.1598, 0.5427], ["N", 0.3303, 0.4961, 0.542], ["N", 0.5003, 0.8333, 0.5426], ["N", 0.4991, 0.3356, 0.5426], ["N", 0.6615, 0.6623, 0.5423], ["N", 0.8282, 0.999, 0.5418], ["N", 0.6597, 0.1646, 0.5436], ["N", 0.838, 0.5006, 0.5423], ["N", 0.999, 0.836, 0.5403], ["N", 0.9959, 0.3282, 0.5408], ["Ga", 0.1652, 0.6668, 0.5028], ["Ga", 0.3341, 0.0015, 0.5051], ["Ga", 0.1672, 0.1645, 0.5043], ["Ga", 0.3328, 0.4977, 0.503], ["Ga", 0.5021, 0.8364, 0.5035], ["Ga", 0.499, 0.3327, 0.5044], ["Ga", 0.6631, 0.6662, 0.503], ["Ga", 0.8336, 0.0009, 0.504], ["Ga", 0.6656, 0.1657, 0.5048], ["Ga", 0.8336, 0.4972, 0.503], ["Ga", 0.0025, 0.8369, 0.5024], ["Ga", 0.9988, 0.3316, 0.5032], ["N", 0.0, 0.5, 0.4908], ["N", 0.1667, 0.8333, 0.4908], ["N", 0.0, 0.0, 0.4908], ["N", 0.1667, 0.3333, 0.4908], ["N", 0.3333, 0.6667, 0.4908], ["N", 0.3333, 0.1667, 0.4908], ["N", 0.5, 0.5, 0.4908], ["N", 0.6667, 0.8333, 0.4908], ["N", 0.5, 0.0, 0.4908], ["N", 0.6667, 0.3333, 0.4908], ["N", 0.8333, 0.6667, 0.4908], ["N", 0.8333, 0.1667, 0.4908], ["Ga", 0.0, 0.5, 0.4521], ["Ga", 0.1667, 0.8333, 0.4521], ["Ga", 0.0, 0.0, 0.4521], ["Ga", 0.1667, 0.3333, 0.4521], ["Ga", 0.3333, 0.6667, 0.4521], ["Ga", 0.3333, 0.1667, 0.4521], ["Ga", 0.5, 0.5, 0.4521], ["Ga", 0.6667, 0.8333, 0.4521], ["Ga", 0.5, 0.0, 0.4521], ["Ga", 0.6667, 0.3333, 0.4521], ["Ga", 0.8333, 0.6667, 0.4521], ["Ga", 0.8333, 0.1667, 0.4521], ["N", 0.1667, 0.6667, 0.4394], ["N", 0.3333, 1.0, 0.4394], ["N", 0.1667, 0.1667, 0.4394], ["N", 0.3333, 0.5, 0.4394], ["N", 0.5, 0.8333, 0.4394], ["N", 0.5, 0.3333, 0.4394], ["N", 0.6667, 0.6667, 0.4394], ["N", 0.8333, 1.0, 0.4394], ["N", 0.6667, 0.1667, 0.4394], ["N", 0.8333, 0.5, 0.4394], ["N", 0.0, 0.8333, 0.4394], ["N", 1.0, 0.3333, 0.4394], ["Ga", 0.1667, 0.6667, 0.4007], ["Ga", 0.3333, 1.0, 0.4007], ["Ga", 0.1667, 0.1667, 0.4007], ["Ga", 0.3333, 0.5, 0.4007], ["Ga", 0.5, 0.8333, 0.4007], ["Ga", 0.5, 0.3333, 0.4007], ["Ga", 0.6667, 0.6667, 0.4007], ["Ga", 0.8333, 1.0, 0.4007], ["Ga", 0.6667, 0.1667, 0.4007], ["Ga", 0.8333, 0.5, 0.4007], ["Ga", 0.0, 0.8333, 0.4007], ["Ga", 1.0, 0.3333, 0.4007], ["N", 0.0, 0.5, 0.3881], ["N", 0.1667, 0.8333, 0.3881], ["N", 0.0, 0.0, 0.3881], ["N", 0.1667, 0.3333, 0.3881], ["N", 0.3333, 0.6667, 0.3881], ["N", 0.3333, 0.1667, 0.3881], ["N", 0.5, 0.5, 0.3881], ["N", 0.6667, 0.8333, 0.3881], ["N", 0.5, 0.0, 0.3881], ["N", 0.6667, 0.3333, 0.3881], ["N", 0.8333, 0.6667, 0.3881], ["N", 0.8333, 0.1667, 0.3881], ["Ga", 0.0, 0.5, 0.3494], ["Ga", 0.1667, 0.8333, 0.3494], ["Ga", 0.0, 0.0, 0.3494], ["Ga", 0.1667, 0.3333, 0.3494], ["Ga", 0.3333, 0.6667, 0.3494], ["Ga", 0.3333, 0.1667, 0.3494], ["Ga", 0.5, 0.5, 0.3494], ["Ga", 0.6667, 0.8333, 0.3494], ["Ga", 0.5, 0.0, 0.3494], ["Ga", 0.6667, 0.3333, 0.3494], ["Ga", 0.8333, 0.6667, 0.3494], ["Ga", 0.8333, 0.1667, 0.3494], ["N", 0.1667, 0.6667, 0.3367], ["N", 0.3333, 1.0, 0.3367], ["N", 0.1667, 0.1667, 0.3367], ["N", 0.3333, 0.5, 0.3367], ["N", 0.5, 0.8333, 0.3367], ["N", 0.5, 0.3333, 0.3367], ["N", 0.6667, 0.6667, 0.3367], ["N", 0.8333, 1.0, 0.3367], ["N", 0.6667, 0.1667, 0.3367], ["N", 0.8333, 0.5, 0.3367], ["N", 0.0, 0.8333, 0.3367], ["N", 1.0, 0.3333, 0.3367], ["H", 0.3333, 1.0, 0.3165], ["H", 0.1667, 0.1667, 0.3165], ["H", 0.3333, 0.5, 0.3165], ["H", 0.5, 0.8333, 0.3165], ["H", 0.6667, 0.6667, 0.3165], ["H", 0.6667, 0.1667, 0.3165], ["H", 0.8333, 0.5, 0.3165], ["H", 0.0, 0.8333, 0.3165], ["H", 1.0, 0.3333, 0.3165], ["Ga", 0.0013, 0.5015, 0.9988], ["Ga", 0.1705, 0.8431, 0.998], ["Ga", 0.0001, 0.0042, 0.0014], ["Ga", 0.1642, 0.3338, 0.0001], ["Ga", 0.3329, 0.6651, 0.9976], ["Ga", 0.3445, 0.1884, 0.9995], ["Ga", 0.4852, 0.4751, 0.9991], ["Ga", 0.6651, 0.8311, 0.006], ["Ga", 0.5053, 0.0019, 0.9992], ["Ga", 0.6743, 0.3323, 0.9995], ["Ga", 0.8381, 0.6742, 0.999], ["Ga", 0.8394, 0.1699, 0.0026], ["N", 0.1703, 0.6741, 0.0109], ["N", 0.3394, 0.0105, 0.0102], ["N", 0.169, 0.1696, 0.0129], ["N", 0.3339, 0.5009, 0.0121], ["N", 0.4971, 0.8309, 0.0123], ["N", 0.5152, 0.3348, 0.0153], ["N", 0.6594, 0.6582, 0.0103], ["N", 0.8316, 0.9973, 0.0144], ["N", 0.6693, 0.1649, 0.0134], ["N", 0.837, 0.506, 0.0116], ["N", 0.0042, 0.8386, 0.0129], ["N", 0.0018, 0.3389, 0.0142], ["Ga", 0.1668, 0.6676, 0.0501], ["Ga", 0.334, 0.002, 0.0501], ["Ga", 0.1676, 0.1676, 0.0513], ["Ga", 0.3333, 0.5004, 0.0507], ["Ga", 0.4974, 0.8328, 0.0516], ["Ga", 0.5022, 0.3332, 0.0524], ["Ga", 0.6654, 0.6628, 0.051], ["Ga", 0.8344, 0.001, 0.0527], ["Ga", 0.6664, 0.1669, 0.0514], ["Ga", 0.8337, 0.5002, 0.0505], ["Ga", 0.0012, 0.8339, 0.0511], ["Ga", 0.0009, 0.3351, 0.0518], ["N", 0.0, 0.5, 0.064], ["N", 0.1667, 0.8333, 0.064], ["N", 0.0, 0.0, 0.064], ["N", 0.1667, 0.3333, 0.064], ["N", 0.3333, 0.6667, 0.064], ["N", 0.3333, 0.1667, 0.064], ["N", 0.5, 0.5, 0.064], ["N", 0.6667, 0.8333, 0.064], ["N", 0.5, 0.0, 0.064], ["N", 0.6667, 0.3333, 0.064], ["N", 0.8333, 0.6667, 0.064], ["N", 0.8333, 0.1667, 0.064], ["Ga", 0.0, 0.5, 0.1027], ["Ga", 0.1667, 0.8333, 0.1027], ["Ga", 0.0, 0.0, 0.1027], ["Ga", 0.1667, 0.3333, 0.1027], ["Ga", 0.3333, 0.6667, 0.1027], ["Ga", 0.3333, 0.1667, 0.1027], ["Ga", 0.5, 0.5, 0.1027], ["Ga", 0.6667, 0.8333, 0.1027], ["Ga", 0.5, 0.0, 0.1027], ["Ga", 0.6667, 0.3333, 0.1027], ["Ga", 0.8333, 0.6667, 0.1027], ["Ga", 0.8333, 0.1667, 0.1027], ["N", 0.1667, 0.6667, 0.1154], ["N", 0.3333, 1.0, 0.1154], ["N", 0.1667, 0.1667, 0.1154], ["N", 0.3333, 0.5, 0.1154], ["N", 0.5, 0.8333, 0.1154], ["N", 0.5, 0.3333, 0.1154], ["N", 0.6667, 0.6667, 0.1154], ["N", 0.8333, 1.0, 0.1154], ["N", 0.6667, 0.1667, 0.1154], ["N", 0.8333, 0.5, 0.1154], ["N", 0.0, 0.8333, 0.1154], ["N", 1.0, 0.3333, 0.1154], ["Ga", 0.1667, 0.6667, 0.1541], ["Ga", 0.3333, 1.0, 0.1541], ["Ga", 0.1667, 0.1667, 0.1541], ["Ga", 0.3333, 0.5, 0.1541], ["Ga", 0.5, 0.8333, 0.1541], ["Ga", 0.5, 0.3333, 0.1541], ["Ga", 0.6667, 0.6667, 0.1541], ["Ga", 0.8333, 1.0, 0.1541], ["Ga", 0.6667, 0.1667, 0.1541], ["Ga", 0.8333, 0.5, 0.1541], ["Ga", 0.0, 0.8333, 0.1541], ["Ga", 1.0, 0.3333, 0.1541], ["N", 0.0, 0.5, 0.1667], ["N", 0.1667, 0.8333, 0.1667], ["N", 0.0, 0.0, 0.1667], ["N", 0.1667, 0.3333, 0.1667], ["N", 0.3333, 0.6667, 0.1667], ["N", 0.3333, 0.1667, 0.1667], ["N", 0.5, 0.5, 0.1667], ["N", 0.6667, 0.8333, 0.1667], ["N", 0.5, 0.0, 0.1667], ["N", 0.6667, 0.3333, 0.1667], ["N", 0.8333, 0.6667, 0.1667], ["N", 0.8333, 0.1667, 0.1667], ["Ga", 0.0, 0.5, 0.2054], ["Ga", 0.1667, 0.8333, 0.2054], ["Ga", 0.0, 0.0, 0.2054], ["Ga", 0.1667, 0.3333, 0.2054], ["Ga", 0.3333, 0.6667, 0.2054], ["Ga", 0.3333, 0.1667, 0.2054], ["Ga", 0.5, 0.5, 0.2054], ["Ga", 0.6667, 0.8333, 0.2054], ["Ga", 0.5, 0.0, 0.2054], ["Ga", 0.6667, 0.3333, 0.2054], ["Ga", 0.8333, 0.6667, 0.2054], ["Ga", 0.8333, 0.1667, 0.2054], ["N", 0.1667, 0.6667, 0.2181], ["N", 0.3333, 1.0, 0.2181], ["N", 0.1667, 0.1667, 0.2181], ["N", 0.3333, 0.5, 0.2181], ["N", 0.5, 0.8333, 0.2181], ["N", 0.5, 0.3333, 0.2181], ["N", 0.6667, 0.6667, 0.2181], ["N", 0.8333, 1.0, 0.2181], ["N", 0.6667, 0.1667, 0.2181], ["N", 0.8333, 0.5, 0.2181], ["N", 0.0, 0.8333, 0.2181], ["N", 1.0, 0.3333, 0.2181], ["H", 0.3333, 1.0, 0.2382], ["H", 0.1667, 0.1667, 0.2382], ["H", 0.3333, 0.5, 0.2382], ["H", 0.5, 0.8333, 0.2382], ["H", 0.6667, 0.6667, 0.2382], ["H", 0.6667, 0.1667, 0.2382], ["H", 0.8333, 0.5, 0.2382], ["H", 0.0, 0.8333, 0.2382], ["H", 1.0, 0.3333, 0.2382], ["N", 0.8248, 0.1343, 0.9168], ["Sr", 0.6873, 0.2692, 0.7268], ["Sr", 0.9992, 0.8986, 0.7487], ["O", 0.9218, 0.0614, 0.7615], ["O", 0.1183, 0.0064, 0.7953], ["Hf", 0.0264, 0.2083, 0.7291], ["O", 0.1119, 0.0873, 0.722], ["O", 0.0897, 0.5914, 0.8553], ["O", 0.8322, 0.3665, 0.7628], ["O", 0.5303, 0.9878, 0.9634], ["Sr", 0.8995, 0.5952, 0.6056], ["O", 0.4281, 0.2187, 0.8743], ["Sr", 0.1342, 0.2446, 0.794], ["O", 0.3016, 0.9699, 0.6469], ["O", 0.9474, 0.7597, 0.9113], ["O", 0.5909, 0.1688, 0.6421], ["N", 0.8285, 0.482, 0.8824], ["O", 0.6336, 0.9681, 0.7825], ["Sr", 0.5628, 0.4408, 0.6844], ["O", 0.2933, 0.6274, 0.7107], ["O", 0.908, 0.3779, 0.6428], ["O", 0.1827, 0.4748, 0.8081], ["O", 0.7122, 0.4779, 0.6434], ["O", 0.1512, 0.3583, 0.9174], ["N", 0.5229, 0.9715, 0.7285], ["Sr", 0.2338, 0.1369, 0.6821], ["O", 0.5931, 0.4381, 0.9106], ["Sr", 0.51, 0.6833, 0.629], ["O", 0.1735, 0.8809, 0.9612], ["Sr", 0.1481, 0.9745, 0.6149], ["Hf", 0.4112, 0.3115, 0.8426], ["Sr", 0.8099, 0.1546, 0.6682], ["Hf", 0.2033, 0.7925, 0.6677], ["O", 0.4411, 0.1953, 0.8164], ["N", 0.3589, 0.2028, 0.5964], ["O", 0.09, 0.3655, 0.7555], ["O", 0.0188, 0.4803, 0.5903], ["O", 0.1333, 0.3351, 0.9651], ["Hf", 0.818, 0.128, 0.8762], ["O", 0.4655, 0.5077, 0.593], ["O", 0.8595, 0.7176, 0.9637], ["O", 0.4695, 0.96, 0.594], ["Sr", 0.0647, 0.7248, 0.8149], ["O", 0.8085, 0.4773, 0.6987], ["Hf", 0.4868, 0.9662, 0.6327], ["Sr", 0.8199, 0.5262, 0.9352], ["O", 0.9561, 0.963, 0.591], ["O", 0.5056, 0.5099, 0.8502], ["O", 0.6893, 0.3121, 0.9636], ["O", 0.3236, 0.8979, 0.8101], ["Sr", 0.0732, 0.0166, 0.87], ["O", 0.4488, 0.2045, 0.705], ["O", 0.1512, 0.3105, 0.5889], ["Hf", 0.3782, 0.0262, 0.7275], ["Sr", 0.4245, 0.0078, 0.852], ["Hf", 0.0148, 0.8819, 0.9429], ["O", 0.1455, 0.6384, 0.915], ["O", 0.8799, 0.4712, 0.8159], ["Sr", 0.6706, 0.2162, 0.7957], ["Sr", 0.7318, 0.6537, 0.8739], ["O", 0.6965, 0.8197, 0.7314], ["O", 0.9753, 0.7766, 0.8561], ["Hf", 0.8114, 0.0002, 0.6114], ["O", 0.4145, 0.324, 0.6445], ["N", 0.6541, 0.9394, 0.6415], ["N", 0.834, 0.1526, 0.7168], ["O", 0.4515, 0.5716, 0.6736], ["O", 0.6644, 0.8203, 0.5915], ["O", 0.1041, 0.7879, 0.5886], ["O", 0.0101, 0.7225, 0.6497], ["O", 0.392, 0.3293, 0.9723], ["Hf", 0.0012, 0.4283, 0.7868], ["O", 0.2365, 0.9092, 0.7565], ["Hf", 0.8923, 0.4065, 0.8517], ["Sr", 0.8201, 0.995, 0.8083], ["O", 0.4625, 0.1564, 0.7618], ["Hf", 0.0578, 0.7014, 0.8832], ["Hf", 0.7144, 0.9902, 0.7447], ["O", 0.3624, 0.769, 0.6537], ["Hf", 0.8958, 0.5218, 0.6642], ["N", 0.6935, 0.2003, 0.8601], ["Hf", 0.3088, 0.0383, 0.7883], ["Hf", 0.6256, 0.3, 0.8895], ["Sr", 0.0557, 0.5463, 0.7279], ["Hf", 0.009, 0.3275, 0.6149], ["O", 0.325, 0.6557, 0.9609], ["O", 0.6807, 0.383, 0.5905], ["O", 0.0928, 0.5746, 0.6773], ["Sr", 0.5287, 0.7952, 0.6966], ["O", 0.2149, 0.4354, 0.6361], ["Sr", 0.3596, 0.7701, 0.7704], ["O", 0.5584, 0.1447, 0.916], ["O", 0.089, 0.0675, 0.92], ["O", 0.9722, 0.1434, 0.6355], ["Sr", 0.3401, 0.8749, 0.9289], ["Hf", 0.5607, 0.3022, 0.6226], ["Hf", 0.6878, 0.1489, 0.945], ["O", 0.981, 0.0147, 0.9656], ["O", 0.9083, 0.235, 0.8071], ["Hf", 0.2478, 0.5087, 0.6784], ["O", 0.2391, 0.8856, 0.8848], ["N", 0.8377, 0.1707, 0.5931], ["Sr", 0.3542, 0.3052, 0.9248], ["O", 0.0966, 0.6287, 0.7734], ["O", 0.0012, 0.5005, 0.9625], ["O", 0.2148, 0.2439, 0.8426], ["O", 0.8272, 0.9697, 0.8601], ["O", 0.9846, 0.2973, 0.8654], ["Hf", 0.0016, 0.1764, 0.9382], ["Sr", 0.2261, 0.473, 0.8528], ["Hf", 0.314, 0.3506, 0.6126], ["O", 0.1449, 0.3242, 0.6952], ["O", 0.8489, 0.1632, 0.9671], ["O", 0.2189, 0.8937, 0.7003], ["Hf", 0.1576, 0.5117, 0.9413]]}, "definitions": "The barrier for holes is the channel's valence edge less the insulator's, and that for electrons is the insulator's conduction edge less the channel's. By our own rule, the glass's valence edge passes over one filled level for every 20 anions, which in oxides usually puts it 0.2 to 0.7 eV under the highest, and with nitrogen can put it further. Its conduction edge passes over up to as many empty levels that are spread over fewer than ten atoms.", "run_times": ["r²SCAN and HSE06 on the channel's crystal (4 atoms): 11 s on 16 vCPUs (Intel Xeon).", "melt, quench and vibrations of the glass with PET-MAD, 6 runs (102 atoms): 2,044 to 2,172 s each on 4 vCPUs (AMD EPYC).", "r²SCAN relaxation of the glass in the DFT code, 6 runs (102 atoms): 205 to 390 s each on 16 vCPUs (AMD EPYC, Intel Xeon).", "levels of the glass in the DFT code, once with HSE06 and twice with dielectric-dependent PBE0, 6 runs (102 atoms): 421 to 715 s each on 16 vCPUs (AMD EPYC).", "melt and quench of the insulator on the channel with PET-MAD, 10 runs (283 atoms): 630 to 1,562 s each on 16 vCPUs (AMD EPYC).", "r²SCAN relaxation of the stack in the DFT code, 10 runs (373 atoms): 557 to 1,647 s each on 16 vCPUs (Intel Xeon)."]}